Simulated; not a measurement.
{"material": "amorphous Ho₀.₈Sn₀.₂O₁.₆ on 4H-SiC", "family": "amorphous insulators on GaN and silicon carbide", "design": {"channel": "4H-SiC", "host": "Ho", "guest": "Sn", "share": 0.2, "nitrogen": 0}, "what": "one periodic stack of partly crystallised Ho₀.₈Sn₀.₂O₁.₆ and 4H-SiC(0001), with two interfaces", "formula": "Ho28Sn7C120H24O68Si120", "method": "Quenched from the melt with the learned potential PET-MAD, and partly relaxed in r²SCAN (our DFT code) with the channel's inner planes held. The barriers use this stack's line-up, HSE06 edges for the channel, and dielectric-dependent PBE0 edges for the vibrating glass. The channel is two mirrored halves, whose backs are capped with hydrogen and face each other across a gap.", "check_against_measurements": {"summary": "Barriers for holes were compared with 18 photoemission values from three groups, mostly of simple oxides on GaN. A change of insulator within one group's values was 0.63 eV off, against 1.03 eV for predicting no change, but among the metal oxides alone it was hardly better than predicting no change. Barriers for electrons failed the same check (1.6 eV off, no better than no change), and oxynitrides, the interface's own dipole and the other properties are unchecked.", "properties": {"barrier for holes": {"bar": "missed, with an error in a change of 0.63 eV, where 0.5 was allowed and predicting no change gives 1.03", "least_change_taken_as_resolved": "0.65 eV"}}, "failed": {"barrier for electrons": "an error in a change of 1.63 eV, against a bar of 0.50 and 1.60 for predicting no change"}}, "known_limit": "Against 12 measured cases on GaN and SiC, ten of this method's conduction edges were within about 0.8 eV, as often high as low. MgO's was about 3 eV too low, and that of an oxide of Al and Ti 1.5 eV too high. So a change in the barrier for electrons between insulators was no better than predicting none. Where our DFT code holds a lanthanide's 4f shell in the core, it uses pslibrary's PAW files with an added f projector. That projector was set by agreement with VASP, so a repeat in VASP isn't wholly independent.", "caveats": ["The learned potential treated Ho as Y. DFT has Ho with its 4f shell in the core, so the edges leave out any 4f levels.", "By our own rule, a cell is partly crystallised if its cations' strongest Bragg peak is over half a perfect crystal's. Glassy ones have 0.15 to 0.4 of it, and some lie between.", "The hybrid's gaps of these glasses can miss those of real films by about 2 eV either way. Silica's is 9.9 eV against a measured 8.9 (Afanas'ev and Stesmans, 2000), and MgO's barriers on GaN are 2.3 eV for holes and 0.1 for electrons, against a measured 1.2 and 2.8 (Supardan and colleagues, 2019)."], "quench_ps": 13.8, "partly_crystallised": true, "strongest_bragg_peak_of_the_cations": 0.57, "barriers_ev": {"electrons": null, "holes": null}, "r2scan_gap_at_one_k_point_ev": 0.011, "largest_force_left_ev_angstrom": 0.089, "structure_from_learned_potential": {"lattice_angstrom": [[9.228, 5.328, 0.0], [-9.228, 5.328, 0.0], [0.0, 0.0, 45.046]], "sites_fractional": [["Si", 0.0032, 0.4975, 0.6084], ["Si", 0.1634, 0.8293, 0.6096], ["Si", 0.005, 0.0021, 0.609], ["Si", 0.1695, 0.331, 0.6076], ["Si", 0.3301, 0.6626, 0.6097], ["Si", 0.3405, 0.172, 0.61], ["Si", 0.503, 0.4996, 0.608], ["Si", 0.6685, 0.8362, 0.609], ["Si", 0.4976, 1.0, 0.6104], ["Si", 0.6717, 0.3364, 0.6108], ["Si", 0.8346, 0.6679, 0.608], ["Si", 0.838, 0.1692, 0.6091], ["C", 0.1674, 0.6658, 0.5945], ["C", 0.3322, 0.9996, 0.5959], ["C", 0.171, 0.1658, 0.5943], ["C", 0.3353, 0.5001, 0.5943], ["C", 0.499, 0.8329, 0.5958], ["C", 0.5054, 0.3346, 0.5945], ["C", 0.6682, 0.6695, 0.5944], ["C", 0.8363, 0.0008, 0.595], ["C", 0.6672, 0.1667, 0.5959], ["C", 0.8365, 0.5006, 0.5949], ["C", 0.001, 0.8343, 0.5944], ["C", 0.0029, 0.3328, 0.5938], ["Si", 0.1668, 0.6665, 0.5528], ["Si", 0.3331, 0.0001, 0.5534], ["Si", 0.1675, 0.1662, 0.5527], ["Si", 0.3336, 0.5002, 0.5527], ["Si", 0.4996, 0.8333, 0.5533], ["Si", 0.501, 0.3332, 0.5529], ["Si", 0.6669, 0.6674, 0.5526], ["Si", 0.8338, 0.0, 0.5529], ["Si", 0.6663, 0.1667, 0.5535], ["Si", 0.8335, 0.4997, 0.553], ["Si", 0.0003, 0.8337, 0.5527], ["Si", 0.0003, 0.3332, 0.5525], ["C", 0.1667, 0.5, 0.5386], ["C", 0.3333, 0.8333, 0.5386], ["C", 0.1667, 1.0, 0.5386], ["C", 0.3333, 0.3333, 0.5386], ["C", 0.5, 0.6667, 0.5386], ["C", 0.5, 0.1667, 0.5386], ["C", 0.6667, 0.5, 0.5386], ["C", 0.8333, 0.8333, 0.5386], ["C", 0.6667, 1.0, 0.5386], ["C", 0.8333, 0.3333, 0.5386], ["C", 0.0, 0.6667, 0.5386], ["C", 0.0, 0.1667, 0.5386], ["Si", 0.1667, 0.5, 0.4966], ["Si", 0.3333, 0.8333, 0.4966], ["Si", 0.1667, 1.0, 0.4966], ["Si", 0.3333, 0.3333, 0.4966], ["Si", 0.5, 0.6667, 0.4966], ["Si", 0.5, 0.1667, 0.4966], ["Si", 0.6667, 0.5, 0.4966], ["Si", 0.8333, 0.8333, 0.4966], ["Si", 0.6667, 1.0, 0.4966], ["Si", 0.8333, 0.3333, 0.4966], ["Si", 0.0, 0.6667, 0.4966], ["Si", 0.0, 0.1667, 0.4966], ["C", 0.1667, 0.6667, 0.4826], ["C", 0.3333, 0.0, 0.4826], ["C", 0.1667, 0.1667, 0.4826], ["C", 0.3333, 0.5, 0.4826], ["C", 0.5, 0.8333, 0.4826], ["C", 0.5, 0.3333, 0.4826], ["C", 0.6667, 0.6667, 0.4826], ["C", 0.8333, 0.0, 0.4826], ["C", 0.6667, 0.1667, 0.4826], ["C", 0.8333, 0.5, 0.4826], ["C", 0.0, 0.8333, 0.4826], ["C", 0.0, 0.3333, 0.4826], ["Si", 0.1667, 0.6667, 0.4407], ["Si", 0.3333, 0.0, 0.4407], ["Si", 0.1667, 0.1667, 0.4407], ["Si", 0.3333, 0.5, 0.4407], ["Si", 0.5, 0.8333, 0.4407], ["Si", 0.5, 0.3333, 0.4407], ["Si", 0.6667, 0.6667, 0.4407], ["Si", 0.8333, 0.0, 0.4407], ["Si", 0.6667, 0.1667, 0.4407], ["Si", 0.8333, 0.5, 0.4407], ["Si", 0.0, 0.8333, 0.4407], ["Si", 0.0, 0.3333, 0.4407], ["C", 1.0, 0.5, 0.4268], ["C", 0.1667, 0.8333, 0.4268], ["C", 0.0, 0.0, 0.4268], ["C", 0.1667, 0.3333, 0.4268], ["C", 0.3333, 0.6667, 0.4268], ["C", 0.3333, 0.1667, 0.4268], ["C", 0.5, 0.5, 0.4268], ["C", 0.6667, 0.8333, 0.4268], ["C", 0.5, 1.0, 0.4268], ["C", 0.6667, 0.3333, 0.4268], ["C", 0.8333, 0.6667, 0.4268], ["C", 0.8333, 0.1667, 0.4268], ["Si", 1.0, 0.5, 0.3848], ["Si", 0.1667, 0.8333, 0.3848], ["Si", 0.0, 0.0, 0.3848], ["Si", 0.1667, 0.3333, 0.3848], ["Si", 0.3333, 0.6667, 0.3848], ["Si", 0.3333, 0.1667, 0.3848], ["Si", 0.5, 0.5, 0.3848], ["Si", 0.6667, 0.8333, 0.3848], ["Si", 0.5, 1.0, 0.3848], ["Si", 0.6667, 0.3333, 0.3848], ["Si", 0.8333, 0.6667, 0.3848], ["Si", 0.8333, 0.1667, 0.3848], ["C", 0.1667, 0.6667, 0.3708], ["C", 0.3333, 0.0, 0.3708], ["C", 0.1667, 0.1667, 0.3708], ["C", 0.3333, 0.5, 0.3708], ["C", 0.5, 0.8333, 0.3708], ["C", 0.5, 0.3333, 0.3708], ["C", 0.6667, 0.6667, 0.3708], ["C", 0.8333, 0.0, 0.3708], ["C", 0.6667, 0.1667, 0.3708], ["C", 0.8333, 0.5, 0.3708], ["C", 0.0, 0.8333, 0.3708], ["C", 0.0, 0.3333, 0.3708], ["H", 0.1667, 0.6667, 0.347], ["H", 0.3333, 0.0, 0.347], ["H", 0.1667, 0.1667, 0.347], ["H", 0.3333, 0.5, 0.347], ["H", 0.5, 0.8333, 0.347], ["H", 0.5, 0.3333, 0.347], ["H", 0.6667, 0.6667, 0.347], ["H", 0.8333, 0.0, 0.347], ["H", 0.6667, 0.1667, 0.347], ["H", 0.8333, 0.5, 0.347], ["H", 0.0, 0.8333, 0.347], ["H", 0.0, 0.3333, 0.347], ["Si", 0.0032, 0.5034, 0.9991], ["Si", 0.1667, 0.8339, 0.9981], ["Si", 0.9991, 0.9979, 0.9993], ["Si", 0.1677, 0.335, 0.9997], ["Si", 0.3327, 0.6702, 0.9996], ["Si", 0.3322, 0.1686, 0.9995], ["Si", 0.4991, 0.505, 0.998], ["Si", 0.6681, 0.8378, 0.9989], ["Si", 0.5015, 0.0036, 0.9996], ["Si", 0.6616, 0.334, 0.0002], ["Si", 0.8325, 0.6654, 0.0], ["Si", 0.8389, 0.1782, 0.001], ["C", 0.167, 0.6696, 0.0141], ["C", 0.3337, 0.0022, 0.0134], ["C", 0.1651, 0.166, 0.0137], ["C", 0.3334, 0.5029, 0.0138], ["C", 0.5015, 0.8366, 0.0136], ["C", 0.4973, 0.3363, 0.0138], ["C", 0.6672, 0.6702, 0.0133], ["C", 0.8344, 0.0042, 0.0135], ["C", 0.666, 0.1696, 0.0143], ["C", 0.832, 0.4987, 0.0138], ["C", 0.9996, 0.8325, 0.0137], ["C", 0.0052, 0.3396, 0.0149], ["Si", 0.1666, 0.6671, 0.0555], ["Si", 0.3333, 0.0002, 0.0553], ["Si", 0.1663, 0.1664, 0.0555], ["Si", 0.3333, 0.5005, 0.0553], ["Si", 0.5004, 0.8338, 0.0554], ["Si", 0.4993, 0.334, 0.0555], ["Si", 0.6665, 0.6673, 0.0553], ["Si", 0.8335, 0.0005, 0.0554], ["Si", 0.6662, 0.1671, 0.0558], ["Si", 0.8332, 0.4996, 0.0555], ["Si", 0.0002, 0.8331, 0.0554], ["Si", 0.0014, 0.3349, 0.056], ["C", 0.1667, 0.5, 0.0697], ["C", 0.3333, 0.8333, 0.0697], ["C", 0.1667, 1.0, 0.0697], ["C", 0.3333, 0.3333, 0.0697], ["C", 0.5, 0.6667, 0.0697], ["C", 0.5, 0.1667, 0.0697], ["C", 0.6667, 0.5, 0.0697], ["C", 0.8333, 0.8333, 0.0697], ["C", 0.6667, 1.0, 0.0697], ["C", 0.8333, 0.3333, 0.0697], ["C", 0.0, 0.6667, 0.0697], ["C", 0.0, 0.1667, 0.0697], ["Si", 0.1667, 0.5, 0.1118], ["Si", 0.3333, 0.8333, 0.1118], ["Si", 0.1667, 1.0, 0.1118], ["Si", 0.3333, 0.3333, 0.1118], ["Si", 0.5, 0.6667, 0.1118], ["Si", 0.5, 0.1667, 0.1118], ["Si", 0.6667, 0.5, 0.1118], ["Si", 0.8333, 0.8333, 0.1118], ["Si", 0.6667, 1.0, 0.1118], ["Si", 0.8333, 0.3333, 0.1118], ["Si", 0.0, 0.6667, 0.1118], ["Si", 0.0, 0.1667, 0.1118], ["C", 0.1667, 0.6667, 0.1258], ["C", 0.3333, 0.0, 0.1258], ["C", 0.1667, 0.1667, 0.1258], ["C", 0.3333, 0.5, 0.1258], ["C", 0.5, 0.8333, 0.1258], ["C", 0.5, 0.3333, 0.1258], ["C", 0.6667, 0.6667, 0.1258], ["C", 0.8333, 0.0, 0.1258], ["C", 0.6667, 0.1667, 0.1258], ["C", 0.8333, 0.5, 0.1258], ["C", 0.0, 0.8333, 0.1258], ["C", 0.0, 0.3333, 0.1258], ["Si", 0.1667, 0.6667, 0.1677], ["Si", 0.3333, 0.0, 0.1677], ["Si", 0.1667, 0.1667, 0.1677], ["Si", 0.3333, 0.5, 0.1677], ["Si", 0.5, 0.8333, 0.1677], ["Si", 0.5, 0.3333, 0.1677], ["Si", 0.6667, 0.6667, 0.1677], ["Si", 0.8333, 0.0, 0.1677], ["Si", 0.6667, 0.1667, 0.1677], ["Si", 0.8333, 0.5, 0.1677], ["Si", 0.0, 0.8333, 0.1677], ["Si", 0.0, 0.3333, 0.1677], ["C", 1.0, 0.5, 0.1815], ["C", 0.1667, 0.8333, 0.1815], ["C", 0.0, 0.0, 0.1815], ["C", 0.1667, 0.3333, 0.1815], ["C", 0.3333, 0.6667, 0.1815], ["C", 0.3333, 0.1667, 0.1815], ["C", 0.5, 0.5, 0.1815], ["C", 0.6667, 0.8333, 0.1815], ["C", 0.5, 1.0, 0.1815], ["C", 0.6667, 0.3333, 0.1815], ["C", 0.8333, 0.6667, 0.1815], ["C", 0.8333, 0.1667, 0.1815], ["Si", 1.0, 0.5, 0.2236], ["Si", 0.1667, 0.8333, 0.2236], ["Si", 0.0, 0.0, 0.2236], ["Si", 0.1667, 0.3333, 0.2236], ["Si", 0.3333, 0.6667, 0.2236], ["Si", 0.3333, 0.1667, 0.2236], ["Si", 0.5, 0.5, 0.2236], ["Si", 0.6667, 0.8333, 0.2236], ["Si", 0.5, 1.0, 0.2236], ["Si", 0.6667, 0.3333, 0.2236], ["Si", 0.8333, 0.6667, 0.2236], ["Si", 0.8333, 0.1667, 0.2236], ["C", 0.1667, 0.6667, 0.2376], ["C", 0.3333, 0.0, 0.2376], ["C", 0.1667, 0.1667, 0.2376], ["C", 0.3333, 0.5, 0.2376], ["C", 0.5, 0.8333, 0.2376], ["C", 0.5, 0.3333, 0.2376], ["C", 0.6667, 0.6667, 0.2376], ["C", 0.8333, 0.0, 0.2376], ["C", 0.6667, 0.1667, 0.2376], ["C", 0.8333, 0.5, 0.2376], ["C", 0.0, 0.8333, 0.2376], ["C", 0.0, 0.3333, 0.2376], ["H", 0.1667, 0.6667, 0.2613], ["H", 0.3333, 0.0, 0.2613], ["H", 0.1667, 0.1667, 0.2613], ["H", 0.3333, 0.5, 0.2613], ["H", 0.5, 0.8333, 0.2613], ["H", 0.5, 0.3333, 0.2613], ["H", 0.6667, 0.6667, 0.2613], ["H", 0.8333, 0.0, 0.2613], ["H", 0.6667, 0.1667, 0.2613], ["H", 0.8333, 0.5, 0.2613], ["H", 0.0, 0.8333, 0.2613], ["H", 0.0, 0.3333, 0.2613], ["O", 0.5765, 0.9918, 0.8989], ["O", 0.3342, 0.6788, 0.9638], ["O", 0.0201, 0.7421, 0.8459], ["Ho", 0.137, 0.4406, 0.6779], ["Sn", 0.1779, 0.6654, 0.7489], ["Sn", 0.4791, 0.2347, 0.9303], ["O", 0.3592, 0.6922, 0.9026], ["O", 0.4809, 0.8347, 0.6962], ["O", 0.6601, 0.623, 0.6961], ["O", 0.8722, 0.8843, 0.8316], ["O", 0.7123, 0.491, 0.7746], ["O", 0.196, 0.9933, 0.804], ["O", 0.7373, 0.3344, 0.8264], ["O", 0.3544, 0.1897, 0.6462], ["O", 0.4173, 0.9458, 0.8469], ["O", 0.8614, 0.6625, 0.9029], ["Ho", 0.9061, 0.0499, 0.8652], ["O", 0.0016, 0.5087, 0.9635], ["Ho", 0.1316, 0.1609, 0.9291], ["O", 0.218, 0.7035, 0.7952], ["O", 0.1747, 0.8353, 0.9626], ["O", 0.4627, 0.2976, 0.7306], ["O", 0.1337, 0.1015, 0.875], ["O", 0.748, 0.1005, 0.846], ["Ho", 0.3386, 0.8539, 0.9314], ["O", 0.8561, 0.8446, 0.7713], ["O", 0.6822, 0.3495, 0.6471], ["O", 0.4883, 0.9953, 0.6471], ["O", 0.6674, 0.2984, 0.9079], ["O", 0.7714, 0.942, 0.7108], ["O", 0.5549, 0.6887, 0.7479], ["O", 0.4256, 0.2165, 0.8498], ["Ho", 0.6371, 0.7193, 0.7966], ["O", 0.2598, 0.0352, 0.7022], ["O", 0.1493, 0.8113, 0.6454], ["Sn", 0.5763, 0.8885, 0.7361], ["O", 0.1465, 0.6347, 0.7033], ["Ho", 0.3927, 0.4588, 0.7435], ["O", 0.9635, 0.7712, 0.7028], ["O", 0.6967, 0.5821, 0.8309], ["O", 0.6288, 0.9337, 0.7791], ["Sn", 0.8608, 0.2447, 0.8132], ["Ho", 0.2951, 0.8704, 0.6818], ["Sn", 0.0151, 0.9977, 0.796], ["Ho", 0.9404, 0.5818, 0.8079], ["O", 0.8435, 0.1719, 0.6448], ["Sn", 0.83, 0.7131, 0.8611], ["O", 0.3513, 0.0479, 0.9076], ["O", 0.1719, 0.3314, 0.9637], ["O", 0.0094, 0.489, 0.6447], ["Ho", 0.7145, 0.0502, 0.9361], ["O", 0.3542, 0.8727, 0.7465], ["O", 0.4961, 0.5135, 0.9625], ["O", 0.0126, 0.0053, 0.6458], ["Ho", 0.8223, 0.8123, 0.9319], ["O", 0.4295, 0.4698, 0.7928], ["O", 0.3842, 0.3375, 0.9114], ["O", 0.8538, 0.2577, 0.7693], ["O", 0.0374, 0.232, 0.7012], ["Ho", 0.592, 0.164, 0.8663], ["O", 0.8362, 0.6737, 0.6441], ["Ho", 0.4919, 0.6535, 0.6745], ["O", 0.4937, 0.1523, 0.7809], ["Sn", 0.2851, 0.3286, 0.8686], ["Ho", 0.5124, 0.8106, 0.8689], ["O", 0.6559, 0.1041, 0.7219], ["O", 0.7226, 0.8052, 0.882], ["Ho", 0.2335, 0.9845, 0.8531], ["Ho", 0.9257, 0.5846, 0.6764], ["O", 0.9911, 0.645, 0.7601], ["Ho", 0.6788, 0.0487, 0.6751], ["O", 0.3271, 0.1708, 0.963], ["Ho", 0.257, 0.5241, 0.8076], ["Ho", 0.6773, 0.2925, 0.7479], ["Ho", 0.5459, 0.356, 0.8106], ["Ho", 0.302, 0.0793, 0.7495], ["O", 0.5099, 0.0084, 0.963], ["O", 0.3377, 0.4405, 0.695], ["O", 0.1132, 0.1207, 0.7582], ["Ho", 0.1843, 0.1641, 0.6762], ["O", 0.2179, 0.5035, 0.7572], ["O", 0.6696, 0.8429, 0.6462], ["O", 0.3192, 0.6488, 0.6461], ["O", 0.8476, 0.2068, 0.966], ["O", 0.6481, 0.3347, 0.9636], ["Ho", 0.9233, 0.1317, 0.7396], ["Ho", 0.8387, 0.4914, 0.9345], ["O", 0.7645, 0.443, 0.7093], ["O", 0.9961, 0.9858, 0.9632], ["Ho", 0.5577, 0.3877, 0.6812], ["O", 0.5104, 0.5026, 0.6438], ["O", 0.6778, 0.851, 0.9622], ["Ho", 0.8066, 0.6602, 0.7384], ["O", 0.8959, 0.0375, 0.9145], ["O", 0.0032, 0.1637, 0.8162], ["O", 0.8279, 0.6571, 0.9638], ["Ho", 0.8467, 0.8399, 0.6759], ["O", 0.0295, 0.4419, 0.8213], ["Ho", 0.427, 0.9127, 0.7989], ["O", 0.4642, 0.7238, 0.8228], ["O", 0.1513, 0.3417, 0.9021], ["O", 0.1704, 0.3211, 0.6434], ["Ho", 0.3254, 0.5108, 0.9325]]}, "structure_after_r2scan": {"lattice_angstrom": [[9.228, 5.328, 0.0], [-9.228, 5.328, 0.0], [0.0, 0.0, 45.046]], "sites_fractional": [["Si", 0.0031, 0.4972, 0.6084], ["Si", 0.1655, 0.8303, 0.61], ["Si", 0.0036, 0.0004, 0.609], ["Si", 0.168, 0.3299, 0.6072], ["Si", 0.3307, 0.6612, 0.6098], ["Si", 0.3396, 0.1714, 0.6102], ["Si", 0.5021, 0.4984, 0.6076], ["Si", 0.6692, 0.8344, 0.6095], ["Si", 0.4968, 0.9986, 0.6111], ["Si", 0.6709, 0.337, 0.6107], ["Si", 0.836, 0.6668, 0.6077], ["Si", 0.836, 0.1681, 0.6095], ["C", 0.1676, 0.6652, 0.5948], ["C", 0.3326, 0.9996, 0.5961], ["C", 0.1696, 0.1641, 0.5944], ["C", 0.3342, 0.4983, 0.5941], ["C", 0.4993, 0.8316, 0.5963], ["C", 0.5039, 0.333, 0.5944], ["C", 0.6683, 0.6679, 0.5946], ["C", 0.835, 0.9997, 0.5952], ["C", 0.6654, 0.1657, 0.5962], ["C", 0.8361, 0.4993, 0.5947], ["C", 0.0014, 0.8335, 0.5944], ["C", 0.0008, 0.3312, 0.5939], ["Si", 0.1672, 0.6668, 0.553], ["Si", 0.3336, 0.0004, 0.5536], ["Si", 0.1676, 0.166, 0.5527], ["Si", 0.3336, 0.5003, 0.5526], ["Si", 0.5, 0.8333, 0.5536], ["Si", 0.501, 0.3331, 0.5529], ["Si", 0.6672, 0.6676, 0.5527], ["Si", 0.8338, 0.0001, 0.5531], ["Si", 0.6663, 0.1669, 0.5537], ["Si", 0.8339, 0.4997, 0.5529], ["Si", 0.0009, 0.834, 0.5528], ["Si", 0.0001, 0.3332, 0.5525], ["C", 0.1667, 0.5, 0.5386], ["C", 0.3333, 0.8333, 0.5386], ["C", 0.1667, 1.0, 0.5386], ["C", 0.3333, 0.3333, 0.5386], ["C", 0.5, 0.6667, 0.5386], ["C", 0.5, 0.1667, 0.5386], ["C", 0.6667, 0.5, 0.5386], ["C", 0.8333, 0.8333, 0.5386], ["C", 0.6667, 1.0, 0.5386], ["C", 0.8333, 0.3333, 0.5386], ["C", 0.0, 0.6667, 0.5386], ["C", 0.0, 0.1667, 0.5386], ["Si", 0.1667, 0.5, 0.4966], ["Si", 0.3333, 0.8333, 0.4966], ["Si", 0.1667, 1.0, 0.4966], ["Si", 0.3333, 0.3333, 0.4966], ["Si", 0.5, 0.6667, 0.4966], ["Si", 0.5, 0.1667, 0.4966], ["Si", 0.6667, 0.5, 0.4966], ["Si", 0.8333, 0.8333, 0.4966], ["Si", 0.6667, 1.0, 0.4966], ["Si", 0.8333, 0.3333, 0.4966], ["Si", 0.0, 0.6667, 0.4966], ["Si", 0.0, 0.1667, 0.4966], ["C", 0.1667, 0.6667, 0.4826], ["C", 0.3333, 0.0, 0.4826], ["C", 0.1667, 0.1667, 0.4826], ["C", 0.3333, 0.5, 0.4826], ["C", 0.5, 0.8333, 0.4826], ["C", 0.5, 0.3333, 0.4826], ["C", 0.6667, 0.6667, 0.4826], ["C", 0.8333, 0.0, 0.4826], ["C", 0.6667, 0.1667, 0.4826], ["C", 0.8333, 0.5, 0.4826], ["C", 0.0, 0.8333, 0.4826], ["C", 0.0, 0.3333, 0.4826], ["Si", 0.1667, 0.6667, 0.4407], ["Si", 0.3333, 0.0, 0.4407], ["Si", 0.1667, 0.1667, 0.4407], ["Si", 0.3333, 0.5, 0.4407], ["Si", 0.5, 0.8333, 0.4407], ["Si", 0.5, 0.3333, 0.4407], ["Si", 0.6667, 0.6667, 0.4407], ["Si", 0.8333, 0.0, 0.4407], ["Si", 0.6667, 0.1667, 0.4407], ["Si", 0.8333, 0.5, 0.4407], ["Si", 0.0, 0.8333, 0.4407], ["Si", 0.0, 0.3333, 0.4407], ["C", 1.0, 0.5, 0.4268], ["C", 0.1667, 0.8333, 0.4268], ["C", 0.0, 0.0, 0.4268], ["C", 0.1667, 0.3333, 0.4268], ["C", 0.3333, 0.6667, 0.4268], ["C", 0.3333, 0.1667, 0.4268], ["C", 0.5, 0.5, 0.4268], ["C", 0.6667, 0.8333, 0.4268], ["C", 0.5, 1.0, 0.4268], ["C", 0.6667, 0.3333, 0.4268], ["C", 0.8333, 0.6667, 0.4268], ["C", 0.8333, 0.1667, 0.4268], ["Si", 1.0, 0.5, 0.3848], ["Si", 0.1667, 0.8333, 0.3848], ["Si", 0.0, 0.0, 0.3848], ["Si", 0.1667, 0.3333, 0.3848], ["Si", 0.3333, 0.6667, 0.3848], ["Si", 0.3333, 0.1667, 0.3848], ["Si", 0.5, 0.5, 0.3848], ["Si", 0.6667, 0.8333, 0.3848], ["Si", 0.5, 1.0, 0.3848], ["Si", 0.6667, 0.3333, 0.3848], ["Si", 0.8333, 0.6667, 0.3848], ["Si", 0.8333, 0.1667, 0.3848], ["C", 0.1667, 0.6667, 0.3708], ["C", 0.3333, 0.0, 0.3708], ["C", 0.1667, 0.1667, 0.3708], ["C", 0.3333, 0.5, 0.3708], ["C", 0.5, 0.8333, 0.3708], ["C", 0.5, 0.3333, 0.3708], ["C", 0.6667, 0.6667, 0.3708], ["C", 0.8333, 0.0, 0.3708], ["C", 0.6667, 0.1667, 0.3708], ["C", 0.8333, 0.5, 0.3708], ["C", 0.0, 0.8333, 0.3708], ["C", 0.0, 0.3333, 0.3708], ["H", 0.1667, 0.6667, 0.347], ["H", 0.3333, 0.0, 0.347], ["H", 0.1667, 0.1667, 0.347], ["H", 0.3333, 0.5, 0.347], ["H", 0.5, 0.8333, 0.347], ["H", 0.5, 0.3333, 0.347], ["H", 0.6667, 0.6667, 0.347], ["H", 0.8333, 0.0, 0.347], ["H", 0.6667, 0.1667, 0.347], ["H", 0.8333, 0.5, 0.347], ["H", 0.0, 0.8333, 0.347], ["H", 0.0, 0.3333, 0.347], ["Si", 0.0008, 0.5017, 0.9984], ["Si", 0.1673, 0.8333, 0.9974], ["Si", 0.9961, 0.9949, 0.9991], ["Si", 0.1654, 0.3325, 0.9992], ["Si", 0.3316, 0.6677, 0.999], ["Si", 0.3293, 0.1662, 0.9997], ["Si", 0.4989, 0.5045, 0.9974], ["Si", 0.6663, 0.8382, 0.9984], ["Si", 0.5, 0.0029, 0.9991], ["Si", 0.6596, 0.3327, 0.0003], ["Si", 0.8317, 0.6642, 0.9995], ["Si", 0.8371, 0.176, 0.0004], ["C", 0.1652, 0.6668, 0.0136], ["C", 0.3323, 0.0004, 0.0132], ["C", 0.162, 0.1633, 0.0135], ["C", 0.3313, 0.5002, 0.0133], ["C", 0.4987, 0.8348, 0.013], ["C", 0.4946, 0.3346, 0.0136], ["C", 0.6658, 0.6694, 0.0127], ["C", 0.8323, 0.0023, 0.0133], ["C", 0.6642, 0.1678, 0.014], ["C", 0.83, 0.4971, 0.0135], ["C", 0.9988, 0.8301, 0.0134], ["C", 0.003, 0.3375, 0.0144], ["Si", 0.1667, 0.667, 0.0552], ["Si", 0.3335, 0.0002, 0.0552], ["Si", 0.1659, 0.1663, 0.0554], ["Si", 0.3333, 0.5004, 0.0552], ["Si", 0.5002, 0.8339, 0.0552], ["Si", 0.4992, 0.3341, 0.0554], ["Si", 0.6667, 0.6676, 0.055], ["Si", 0.8335, 0.0006, 0.0553], ["Si", 0.6663, 0.167, 0.0557], ["Si", 0.8333, 0.4997, 0.0554], ["Si", 0.0005, 0.833, 0.0553], ["Si", 0.0015, 0.3351, 0.0557], ["C", 0.1667, 0.5, 0.0697], ["C", 0.3333, 0.8333, 0.0697], ["C", 0.1667, 1.0, 0.0697], ["C", 0.3333, 0.3333, 0.0697], ["C", 0.5, 0.6667, 0.0697], ["C", 0.5, 0.1667, 0.0697], ["C", 0.6667, 0.5, 0.0697], ["C", 0.8333, 0.8333, 0.0697], ["C", 0.6667, 1.0, 0.0697], ["C", 0.8333, 0.3333, 0.0697], ["C", 0.0, 0.6667, 0.0697], ["C", 0.0, 0.1667, 0.0697], ["Si", 0.1667, 0.5, 0.1118], ["Si", 0.3333, 0.8333, 0.1118], ["Si", 0.1667, 1.0, 0.1118], ["Si", 0.3333, 0.3333, 0.1118], ["Si", 0.5, 0.6667, 0.1118], ["Si", 0.5, 0.1667, 0.1118], ["Si", 0.6667, 0.5, 0.1118], ["Si", 0.8333, 0.8333, 0.1118], ["Si", 0.6667, 1.0, 0.1118], ["Si", 0.8333, 0.3333, 0.1118], ["Si", 0.0, 0.6667, 0.1118], ["Si", 0.0, 0.1667, 0.1118], ["C", 0.1667, 0.6667, 0.1258], ["C", 0.3333, 0.0, 0.1258], ["C", 0.1667, 0.1667, 0.1258], ["C", 0.3333, 0.5, 0.1258], ["C", 0.5, 0.8333, 0.1258], ["C", 0.5, 0.3333, 0.1258], ["C", 0.6667, 0.6667, 0.1258], ["C", 0.8333, 0.0, 0.1258], ["C", 0.6667, 0.1667, 0.1258], ["C", 0.8333, 0.5, 0.1258], ["C", 0.0, 0.8333, 0.1258], ["C", 0.0, 0.3333, 0.1258], ["Si", 0.1667, 0.6667, 0.1677], ["Si", 0.3333, 0.0, 0.1677], ["Si", 0.1667, 0.1667, 0.1677], ["Si", 0.3333, 0.5, 0.1677], ["Si", 0.5, 0.8333, 0.1677], ["Si", 0.5, 0.3333, 0.1677], ["Si", 0.6667, 0.6667, 0.1677], ["Si", 0.8333, 0.0, 0.1677], ["Si", 0.6667, 0.1667, 0.1677], ["Si", 0.8333, 0.5, 0.1677], ["Si", 0.0, 0.8333, 0.1677], ["Si", 0.0, 0.3333, 0.1677], ["C", 1.0, 0.5, 0.1815], ["C", 0.1667, 0.8333, 0.1815], ["C", 0.0, 0.0, 0.1815], ["C", 0.1667, 0.3333, 0.1815], ["C", 0.3333, 0.6667, 0.1815], ["C", 0.3333, 0.1667, 0.1815], ["C", 0.5, 0.5, 0.1815], ["C", 0.6667, 0.8333, 0.1815], ["C", 0.5, 1.0, 0.1815], ["C", 0.6667, 0.3333, 0.1815], ["C", 0.8333, 0.6667, 0.1815], ["C", 0.8333, 0.1667, 0.1815], ["Si", 1.0, 0.5, 0.2236], ["Si", 0.1667, 0.8333, 0.2236], ["Si", 0.0, 0.0, 0.2236], ["Si", 0.1667, 0.3333, 0.2236], ["Si", 0.3333, 0.6667, 0.2236], ["Si", 0.3333, 0.1667, 0.2236], ["Si", 0.5, 0.5, 0.2236], ["Si", 0.6667, 0.8333, 0.2236], ["Si", 0.5, 1.0, 0.2236], ["Si", 0.6667, 0.3333, 0.2236], ["Si", 0.8333, 0.6667, 0.2236], ["Si", 0.8333, 0.1667, 0.2236], ["C", 0.1667, 0.6667, 0.2376], ["C", 0.3333, 0.0, 0.2376], ["C", 0.1667, 0.1667, 0.2376], ["C", 0.3333, 0.5, 0.2376], ["C", 0.5, 0.8333, 0.2376], ["C", 0.5, 0.3333, 0.2376], ["C", 0.6667, 0.6667, 0.2376], ["C", 0.8333, 0.0, 0.2376], ["C", 0.6667, 0.1667, 0.2376], ["C", 0.8333, 0.5, 0.2376], ["C", 0.0, 0.8333, 0.2376], ["C", 0.0, 0.3333, 0.2376], ["H", 0.1667, 0.6667, 0.2613], ["H", 0.3333, 0.0, 0.2613], ["H", 0.1667, 0.1667, 0.2613], ["H", 0.3333, 0.5, 0.2613], ["H", 0.5, 0.8333, 0.2613], ["H", 0.5, 0.3333, 0.2613], ["H", 0.6667, 0.6667, 0.2613], ["H", 0.8333, 0.0, 0.2613], ["H", 0.6667, 0.1667, 0.2613], ["H", 0.8333, 0.5, 0.2613], ["H", 0.0, 0.8333, 0.2613], ["H", 0.0, 0.3333, 0.2613], ["O", 0.5542, 0.961, 0.899], ["O", 0.3321, 0.6696, 0.9629], ["O", 0.9915, 0.7194, 0.8444], ["Ho", 0.1424, 0.4457, 0.6765], ["Sn", 0.1507, 0.6448, 0.7487], ["Sn", 0.4729, 0.2123, 0.9322], ["O", 0.3415, 0.67, 0.9017], ["O", 0.4723, 0.818, 0.6986], ["O", 0.6622, 0.6074, 0.6932], ["O", 0.8373, 0.8593, 0.8318], ["O", 0.6795, 0.4541, 0.7743], ["O", 0.1671, 0.9759, 0.8041], ["O", 0.7074, 0.3074, 0.8259], ["O", 0.3515, 0.1909, 0.6465], ["O", 0.3983, 0.9249, 0.845], ["O", 0.8342, 0.641, 0.9028], ["Ho", 0.8885, 0.0277, 0.8657], ["O", 0.9956, 0.5043, 0.9626], ["Ho", 0.1219, 0.148, 0.9303], ["O", 0.2122, 0.69, 0.7929], ["O", 0.1782, 0.8338, 0.9619], ["O", 0.432, 0.2709, 0.7297], ["O", 0.1161, 0.0716, 0.8748], ["O", 0.7372, 0.0927, 0.8494], ["Ho", 0.338, 0.8403, 0.9312], ["O", 0.831, 0.7922, 0.7742], ["O", 0.68, 0.3545, 0.6471], ["O", 0.4883, 0.9908, 0.6478], ["O", 0.6627, 0.2643, 0.9102], ["O", 0.7809, 0.9267, 0.7114], ["O", 0.5554, 0.658, 0.7461], ["O", 0.3992, 0.19, 0.8496], ["Ho", 0.6095, 0.6812, 0.7971], ["O", 0.2239, 0.0169, 0.7011], ["O", 0.1572, 0.8183, 0.6457], ["Sn", 0.5925, 0.8651, 0.7351], ["O", 0.1293, 0.6155, 0.7032], ["Ho", 0.3732, 0.4384, 0.743], ["O", 0.9487, 0.7324, 0.7039], ["O", 0.6758, 0.554, 0.8303], ["O", 0.5968, 0.8927, 0.7782], ["Sn", 0.8418, 0.2263, 0.8148], ["Ho", 0.2715, 0.8517, 0.6857], ["Sn", 0.9792, 0.967, 0.7961], ["Ho", 0.8881, 0.5447, 0.8077], ["O", 0.8347, 0.1668, 0.6453], ["Sn", 0.8042, 0.6908, 0.8613], ["O", 0.3517, 0.0354, 0.9068], ["O", 0.1681, 0.3246, 0.963], ["O", 0.007, 0.4873, 0.6447], ["Ho", 0.709, 0.0533, 0.9343], ["O", 0.2981, 0.8602, 0.7439], ["O", 0.4953, 0.5121, 0.9617], ["O", 0.008, 0.0006, 0.6458], ["Ho", 0.8076, 0.8032, 0.9326], ["O", 0.4061, 0.4459, 0.7921], ["O", 0.3853, 0.3201, 0.9115], ["O", 0.8236, 0.2316, 0.7709], ["O", 0.0398, 0.2396, 0.7008], ["Ho", 0.5631, 0.1334, 0.8684], ["O", 0.8406, 0.6694, 0.6437], ["Ho", 0.4959, 0.6472, 0.6742], ["O", 0.4625, 0.1249, 0.7798], ["Sn", 0.2807, 0.2939, 0.8698], ["Ho", 0.4925, 0.7862, 0.8685], ["O", 0.6667, 0.0857, 0.7222], ["O", 0.705, 0.7896, 0.8827], ["Ho", 0.2045, 0.9496, 0.8508], ["Ho", 0.887, 0.5434, 0.6758], ["O", 0.9553, 0.5952, 0.7609], ["Ho", 0.672, 0.0295, 0.6742], ["O", 0.3185, 0.1624, 0.9631], ["Ho", 0.2349, 0.5073, 0.8068], ["Ho", 0.6473, 0.2599, 0.7478], ["Ho", 0.5155, 0.3231, 0.8097], ["Ho", 0.2649, 0.0543, 0.7486], ["O", 0.5066, 0.0093, 0.962], ["O", 0.3398, 0.4341, 0.6938], ["O", 0.0683, 0.0838, 0.7576], ["Ho", 0.1749, 0.1625, 0.6754], ["O", 0.2017, 0.486, 0.7563], ["O", 0.6724, 0.8378, 0.6471], ["O", 0.3214, 0.6427, 0.6463], ["O", 0.8441, 0.2, 0.9653], ["O", 0.6421, 0.3322, 0.9637], ["Ho", 0.9146, 0.1403, 0.7377], ["Ho", 0.8268, 0.4803, 0.9351], ["O", 0.7304, 0.4068, 0.7096], ["O", 0.9872, 0.977, 0.9631], ["Ho", 0.5347, 0.3699, 0.6805], ["O", 0.5057, 0.4978, 0.6433], ["O", 0.6728, 0.8538, 0.9615], ["Ho", 0.7821, 0.626, 0.7381], ["O", 0.8862, 0.0282, 0.9143], ["O", 0.9769, 0.1381, 0.8165], ["O", 0.8253, 0.6529, 0.9632], ["Ho", 0.8579, 0.8265, 0.6766], ["O", 0.0059, 0.4274, 0.8198], ["Ho", 0.4073, 0.896, 0.7965], ["O", 0.4423, 0.6946, 0.8231], ["O", 0.1518, 0.3257, 0.9013], ["O", 0.1648, 0.3172, 0.6428], ["Ho", 0.3219, 0.4984, 0.9322]]}, "definitions": "The barrier for holes is the channel's valence edge less the insulator's, and that for electrons is the insulator's conduction edge less the channel's. By our own rule, the glass's valence edge passes over one filled level for every 20 anions, which in oxides usually puts it 0.2 to 0.7 eV under the highest, and with nitrogen can put it further. Its conduction edge passes over up to as many empty levels that are spread over fewer than ten atoms.", "notes_on_the_results": {"why_null": "Most of this design's stacks have no gap, so charge can cross their interfaces and pin the line-up. The mean barriers are left null, as are those of each stack with no gap."}, "run_times": ["r²SCAN and HSE06 on the channel's crystal in our DFT code (8 atoms): 8 s on 16 vCPUs (Intel Xeon).", "melt, quench and vibrations of the glass with PET-MAD, 6 runs (104 atoms): 1,401 to 1,928 s each on 4 vCPUs (AMD EPYC).", "r²SCAN relaxation of the glass in our DFT code, 6 runs (104 atoms): 164 to 677 s each on 16 vCPUs (AMD EPYC, Intel Xeon).", "levels of the glass in our DFT code, once with HSE06 and twice with dielectric-dependent PBE0, 6 runs (104 atoms): 376 to 603 s each on 16 vCPUs (Intel Xeon).", "melt and quench of the insulator on the channel with PET-MAD, 10 runs (271 atoms): 917 to 2,056 s each on 16 vCPUs (AMD EPYC).", "r²SCAN relaxation of the stack in our DFT code, 10 runs (367 atoms): 261 to 709 s each on 16 vCPUs (AMD EPYC, Intel Xeon)."]}